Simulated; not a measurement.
{"formula": "FeMoSbO6", "space_group": "P4_2nm", "property": "orbital make-up of the electronic states", "method": {"name": "r²SCAN+U (U = 2.5 eV on Fe and 2.7 eV on Mo), with Löwdin's projections of the states", "program": "our DFT code", "known_error": "In our tests on eleven compounds of Cr to Ni, VASP's U, which acts on other orbitals than our DFT code's, gave the d states 1 to 9 points more of the valence edge, in one made the lowest empty state another band's, and moved the d states' centre up by up to 0.4 eV and the anion's p down by up to 0.6 in the five where those were compared, while another choice of orbitals often changes a share by 10 to 60% of itself."}, "notes": ["Our DFT code projects the states on free atoms' orbitals, made orthogonal by Löwdin's method, and our own script averages over energy, so counts and shares are approximate.", "A shell's centre is the mean energy of the middle 80% of its filled states, over all its element's atoms, and its marks are the means around their 10% and 90% points. Its count includes its share of the bonds, so a formally empty shell has one too.", "What a shell has below the lowest energy that is counted, as in the 2s bands of N, O and F, is left out, so its count can be short.", "Energies are from the valence-band top, and states are counted down to −12 eV, or −17 for Sb 5s. A shell may have gaps between its marks, so its centre is a mean and needn't be a level. Weight in a distant band can pull a mark far out, and the centre too.", "The U lowers the filled states of the shell that it acts on and raises the empty ones, so these figures depend on its size.", "The shares of the highest filled and the lowest empty state are means over any states that are degenerate with them. Those within 0.3 eV can differ, since a flatter band nearby can outweigh that state.", "The rest of the states lies in shells that aren't named, such as most elements' outer s, or in no orbital, as between the atoms. Most metals' empty p shells aren't projected on, so their neighbours' counts and shares take in part of that weight.", "These states are calculated without spin–orbit coupling, which would split Sb 5p.", "The remaining notes are on the crystal's structure and ground state.", "The gap in r²SCAN+U may be too narrow, but a U on Mo or W can also open a gap in a crystal that is really a metal.", "r²SCAN+U can choose the wrong magnetic order, or give one to a crystal that really has none."], "caution": "The crystal's structure or ground state is in some doubt; see the notes after the results.", "structure": {"cell": {"a": 4.633, "c": 9.487}, "sites": [["Fe", "2a", 0, 0, 0], ["Mo", "2a", 0, 0, 0.3345], ["Sb", "2a", 0, 0, 0.6648], ["O", "4c", 0.1896, 0.1896, 0.4976], ["O", "4c", 0.2015, 0.2015, 0.1728], ["O", "4c", 0.2082, 0.2082, 0.821]], "relaxed_in": "r²SCAN+U (U = 2.5 eV on Fe and 2.7 eV on Mo)", "starting_structure": "a calculated one from the Alexandria database"}, "values": {"filled_shells": {"Fe 3d": {"electrons_per_atom": 6.1, "centre_eV": -3.18, "lower_mark_eV": -6.1, "upper_mark_eV": -0.2}, "Mo 4d": {"electrons_per_atom": 3.5, "centre_eV": -5.16, "lower_mark_eV": -7.8, "upper_mark_eV": -1.5}, "Sb 5s": {"electrons_per_atom": 0.7, "centre_eV": -9.76, "lower_mark_eV": -10.3, "upper_mark_eV": -5.2}, "Sb 5p": {"electrons_per_atom": 1.0, "centre_eV": -6.66, "lower_mark_eV": -7.9, "upper_mark_eV": -3.9}, "O 2p": {"electrons_per_atom": 5.0, "centre_eV": -4.45, "lower_mark_eV": -7.4, "upper_mark_eV": -2.3}}, "shares_within_0.3_eV_of_the_valence_band_top_percent": {"Fe 3d": 91, "O 2p": 5, "Mo 4d": 2, "Sb 5s": 1, "the rest": 1}, "shares_within_0.3_eV_of_the_conduction_band_bottom_percent": {"Mo 4d": 60, "O 2p": 29, "Fe 3d": 3, "Sb 5p": 2, "Sb 5s": 2, "the rest": 5}, "shares_of_the_highest_filled_state_percent": {"Fe 3d": 92, "O 2p": 5, "Mo 4d": 1, "the rest": 1}, "shares_of_the_lowest_empty_state_percent": {"Mo 4d": 58, "O 2p": 29, "Sb 5s": 4, "Fe 3d": 2, "Sb 5p": 1, "the rest": 6}}, "ground_state": {"method": "r²SCAN+U", "program": "our DFT code", "energy_above_hull_meV_per_atom": 34, "magnetic_order": "antiferromagnetic"}, "notes_on_the_results": {"notes": ["The remaining notes are on the crystal's structure and ground state.", "The electrons with a U may settle in several states, and this is the lowest that a search found in this cell."]}, "run_times": {"this_property": ["Our DFT code, r²SCAN+U single point with density of states (36 atoms, 5×5×5 k-mesh, 9×9×9 k-mesh for the density of states, spin-polarised): 2.5 min on 16 vCPUs (AMD EPYC)."]}}